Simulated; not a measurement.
{"material": "amorphous Zr₇₁Au₁₉Cu₁₀", "nominal_atomic_percent": {"Au": 19.0, "Cu": 10.0, "Zr": 71.0}, "how_its_cells_were_made": "The learned potential PET-MAD-S 1.6 cooled 6 melts of about 100 atoms (starting temperature 1900 to 2200 K) at 15 to 17 K/ps, with its pressure corrected to DFT's, to 45% of their starting temperature, and then to 300 K in a few ps. VASP, in r²SCAN at one k-point, without spin, then relaxed each glass's atoms and volume at 0 K. So fast a quench leaves more disorder than a real glass has, and the composition may really crystallise or unmix.", "cell": "Number 1 of 6. One cell's values scatter about the glass's.", "atoms_in_the_cell": {"Au": 18, "Cu": 10, "Zr": 69}, "structure": {"method": "A learned potential's quench, relaxed in r²SCAN by VASP.", "cubic_cell_side_angstrom": 12.672, "positions_angstrom": {"Au": [[4.66, 12.24, 1.91], [12.04, 10.72, 3.42], [7.47, 7.8, 8.35], [9.69, 12.35, 5.87], [2.72, 4.06, 5.08], [0.95, 11.18, 6.05], [1.03, 10.02, 11.15], [3.95, 1.97, 3.63], [4.81, 11.42, 10.63], [5.85, 7.11, 11.4], [7.67, 4.56, 5.67], [9.55, 4.51, 0.31], [1.45, 1.8, 8.57], [1.46, 1.68, 0.16], [6.03, 2.25, 8.99], [7.06, 12.57, 6.95], [4.85, 5.37, 6.23], [0.91, 4.51, 0.97]], "Cu": [[1.39, 7.06, 1.81], [8.18, 11.62, 12.4], [10.04, 0.11, 3.15], [8.45, 3.43, 2.6], [3.03, 4.72, 2.53], [10.59, 2.28, 6.08], [11.82, 10.69, 9.19], [9.58, 10.41, 4.17], [3.34, 8.86, 8.43], [5.05, 7.93, 6.86]], "Zr": [[6.73, 4.22, 0.51], [10.82, 7.89, 3.57], [10.96, 9.26, 11.36], [8.52, 3.07, 10.55], [2.35, 1.09, 5.93], [11.87, 6.81, 6.33], [2.4, 6.71, 6.57], [2.68, 11.86, 12.63], [12.22, 0.66, 4.62], [0.53, 5.57, 3.81], [0.22, 3.44, 6.15], [3.47, 6.0, 0.18], [11.07, 3.0, 2.68], [9.82, 4.96, 8.02], [0.25, 0.12, 10.74], [5.7, 7.18, 1.62], [6.39, 1.78, 2.38], [11.86, 0.21, 7.65], [0.68, 5.41, 8.65], [3.48, 10.11, 6.07], [1.34, 2.42, 3.01], [0.2, 9.46, 1.08], [1.05, 7.07, 11.49], [11.26, 9.75, 6.27], [3.66, 8.94, 11.19], [8.77, 7.83, 0.3], [4.4, 0.15, 7.75], [8.31, 6.04, 10.74], [3.95, 2.76, 0.72], [6.67, 5.08, 8.29], [11.48, 6.4, 1.06], [7.57, 11.9, 2.78], [5.12, 9.78, 3.53], [9.19, 10.83, 8.32], [8.47, 5.95, 2.62], [2.14, 11.79, 3.24], [7.24, 12.51, 9.88], [3.48, 1.29, 10.5], [0.69, 8.59, 8.51], [3.49, 6.38, 9.51], [8.81, 1.86, 7.88], [5.64, 4.46, 3.43], [11.24, 5.72, 10.72], [9.02, 7.51, 6.03], [6.5, 7.11, 4.76], [5.51, 2.57, 6.16], [5.93, 10.24, 0.42], [3.09, 9.14, 1.51], [5.15, 12.45, 4.87], [9.07, 1.38, 0.79], [11.58, 2.76, 12.2], [1.99, 3.97, 10.96], [11.54, 2.76, 9.16], [3.56, 7.02, 3.89], [7.82, 8.94, 2.81], [5.09, 4.09, 10.85], [5.75, 10.07, 8.35], [10.32, 7.97, 8.8], [7.82, 9.45, 10.71], [8.31, 1.86, 4.69], [10.09, 0.39, 10.56], [12.09, 0.21, 1.38], [2.2, 11.44, 8.92], [9.97, 10.51, 1.35], [6.17, 1.02, 12.27], [1.11, 8.63, 4.37], [7.37, 10.08, 5.7], [3.41, 3.69, 8.08], [10.29, 4.79, 4.83]]}}, "density": {"method": "The volume that VASP's r²SCAN gave after the learned potential's quench.", "known_error": "Against 31 measured amorphous metals it was 3% high on average, and its root-mean-square error in a change was 9%.", "g_per_cm3": 8.55}, "resistivity": {"method": "Calculated by the Kubo–Greenwood formula, in r²SCAN without spin, by our plane-wave PAW DFT code, at 500 eV on a shifted 3×3×3 mesh. The formula's delta function is broadened to a half-width of 0.1 eV at 1/e of its height. The conductivity is averaged over the axes. The structure is VASP's relaxed one, with no thermal motion, so the temperature enters only by the Fermi function. Spin–orbit coupling, localisation beyond the cell, and a real sample's impurities, voids and surfaces are left out.", "known_error": "It narrowly missed our bar on 93 measured amorphous metals with under 40% of Mn, Fe and Co. It was about 10% low on average, and the root-mean-square error of the logarithm was 26% (32% among films), against 53% for one constant. By a split made afterwards, the 71 that are based on transition metals give 21% against 28%, with 83% of clearly different pairs in the right order, where our bar is 85%. All ten that measure over 300 µΩ cm came out at 0.4 to 0.7 of that. Only one of the 93 held nitrogen, and none was a boride or phosphide of an early transition metal.", "at_300_k_microohm_cm": 166.0, "at_other_broadenings_microohm_cm": {"0.05 eV": 167.0, "0.2 eV": 158.0, "0.4 eV": 149.0}, "notes_on_the_results": {"cautions": ["Among the checked alloys that were calculated at 100 to 200 µΩ cm, one constant did as well as this method (22%), so a small difference from another such alloy may not be real."]}}, "density_of_states": {"method": "Our sums over the same levels, in r²SCAN without spin, by our plane-wave PAW DFT code, each broadened by exp(−x²/s²) with s = 0.15 eV, and counting both spins.", "known_error": "It wasn't checked against measurements. A measured Sommerfeld coefficient is larger than the bare one, by the electrons' coupling to vibrations and spins.", "at_the_fermi_level_per_ev_and_atom": 0.99}, "run_times": ["r²SCAN ground state and Kubo–Greenwood sums in our DFT code (97 atoms): 448 s on 16 vCPUs (AMD EPYC)."]}